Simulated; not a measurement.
{"formula": "Fr2SnSeS2", "space_group": "C2/m", "property": "electric field gradients and quadrupole couplings", "method": {"name": "r²SCAN+rVV10", "program": "dft", "known_error": "In our tests on 74 crystals, 83 quadrupole couplings of various elements lay typically 10% from the measured ones, and within 25% four times in five, though small ones can be far off."}, "notes": ["The gradients are for atoms at rest. Vzz is the tensor's principal value of largest size. A coupling is the size of eQVzz/h, for the isotope's tabulated quadrupole moment Q (Stone, IAEA, INDC(NDS)-0833, 2021). A site's number counts its element's sites in the structure's order.", "Spin–orbit coupling is left out, which can move the gradients at and beside Sn. In our tests it moved some heavy elements' by next to nothing, and Bi's in Bi₂Se₃ by over half.", "We haven't compared a gradient at Fr1 and Fr2 with measurement, so the known error doesn't cover it.", "The remaining notes are on the crystal's structure and ground state.", "Nearly all the compounds of Fr from which the hull is built are copies of like elements' compounds, so a missing competing phase is likelier than usual.", "The gap in r²SCAN+rVV10 is typically 20 to 30% too narrow, by our tests."], "caution": "Some of these results are doubtful; see the notes after them.", "structure": {"cell": {"a": 14.422, "b": 7.433, "c": 10.44, "beta": 124.84}, "sites": [["Fr", "4i", 0.0762, 0, 0.3577], ["Fr", "4i", 0.2914, 0, 0.169], ["Sn", "4i", 0.382, 0, 0.8133], ["Se", "4i", 0.393, 0, 0.5862], ["S", "4g", 0, 0.2562, 0], ["S", "4i", 0.204, 0, 0.7706]], "relaxed_in": "r²SCAN+rVV10", "starting_structure": "a guess, made by putting other elements into another crystal's structure, with its cell estimated from like compounds, by learned potentials and a fit to DFT's volumes"}, "values": {"sites": {"Fr1": {"Vzz_1e21_V_per_m2": 15.7, "asymmetry": 0.05}, "Fr2": {"Vzz_1e21_V_per_m2": 11.8, "asymmetry": 0.34}, "Sn": {"Vzz_1e21_V_per_m2": -14.1, "asymmetry": 0.89}, "Se": {"Vzz_1e21_V_per_m2": 39.4, "asymmetry": 0.06}, "S1": {"Vzz_1e21_V_per_m2": -12.8, "asymmetry": 0.48, "Vzz_axis": "at 90° to its shortest bond (to Sn)", "isotope": "33S", "quadrupole_coupling_size_MHz": 21.4, "highest_NQR_line_MHz": 11.1}, "S2": {"Vzz_1e21_V_per_m2": 15.7, "asymmetry": 0.15, "Vzz_axis": "towards a neighbouring Sn", "isotope": "33S", "quadrupole_coupling_size_MHz": 26.4, "highest_NQR_line_MHz": 13.2}}}, "ground_state": {"method": "r²SCAN+rVV10", "program": "dft", "energy_above_hull_meV_per_atom": 0, "magnetic_order": "none"}, "notes_on_the_results": {"notes": ["By Löwdin's projections, S1's p orbital along the axis of Vzz holds 1.85 electrons, and the two across it 1.47 each on average; S2's p orbital along the axis of Vzz holds 1.35 electrons, and the two across it 1.82 each on average. These counts move charge from anions to cations, so they compare only between sites with like neighbours, and to about 0.03 electron. In our tests such counts followed large changes of a gradient, but not always those of about 10%.", "Where the asymmetry is near 1, Vzz's sign and axis say little."]}, "run_times": {"this_property": ["r²SCAN+rVV10 single point with electric field gradients (12 atoms, 96 k-points): 21 s on 16 vCPUs (Intel Xeon).", "r²SCAN+rVV10 single point (12 atoms, 96 k-points): 12 s on 16 vCPUs (AMD EPYC).", "Together these used 8.8 vCPU-minutes."]}}